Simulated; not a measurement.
{"formula": "BiAmO3", "space_group": "C2/m", "property": "effective masses", "method": {"name": "r²SCAN without spin–orbit coupling or phonons, as the bare bands' conductivity masses, averaged over each edge's carriers at 300 K", "program": "The DFT code and BoltzTraP2 26.3.1"}, "notes": ["A carrier's mass is the harmonic mean over directions.", "The distance to the next band is the least at one k-point, among the states within 0.1 eV of the edge.", "The moments are held in their order, which a real crystal may have lost at 300 K. Another order, even of nearly the same energy, can halve or double a heavy mass.", "Values are capped at 50 mₑ. A heavier mass is only rough, and the interpolation's noise can make it far too light.", "In reality an actinide's 5f bands are much changed by spin–orbit coupling and by correlation, which are left out, so the figures for any edge that is made of them are only a rough guide.", "The remaining notes are on the crystal's structure and ground state.", "Nearly all the compounds of Am from which the hull is built are copies of like elements' compounds, so a missing competing phase is likelier than usual.", "A partly filled 5f shell has several states in r²SCAN, and a calculation can end in one that is up to 0.1 eV per atom above the lowest, with another gap and another ranking of the magnetic orders. In our tests against measurement, r²SCAN bound trivalent americium too weakly, by about 0.8 eV for each Am atom, and tetravalent by 0.4. So it can make americium divalent where it really isn't.", "The ground state's moments on americium are the spins alone, without the orbital moments that spin–orbit coupling brings. In trivalent americium, the usual kind, the orbital moment cancels the spin, so americium may really have no moment.", "r²SCAN puts the filled 5f levels of americium too high and the empty ones too low, so the real gap may be much wider than r²SCAN's, as it was by 1.5 to 2 eV in our tests of three dioxides.", "The ground state's two gaps alone don't show whether spin–orbit coupling has inverted the bands.", "With spin–orbit coupling a gap in r²SCAN is usually too narrow, unless the bands are inverted, so it needn't be nearer the real one than the gap without.", "r²SCAN can choose the wrong magnetic order, or give one to a crystal that really has none."], "caution": "Some of these results are doubtful; see the notes after them.", "structure": {"cell": {"a": 12.985, "b": 3.917, "c": 6.919, "beta": 105.45}, "sites": [["Bi", "4i", 0.1108, 0, 0.3644], ["Am", "4i", 0.3729, 0, 0.0866], ["O", "4i", 0.0604, 0, 0.7115], ["O", "4i", 0.1971, 0, 0.1114], ["O", "4i", 0.4305, 0, 0.7843]], "relaxed_in": "r²SCAN", "starting_structure": "a guess, made by putting other elements into another crystal's structure, with its cell estimated from like compounds, by learned potentials and a fit to DFT's volumes"}, "values": {"electron_mass_mₑ": 5.2, "electron_masses_by_direction_mₑ": {"along b": 3.2, "at 3° from c": 4.4, "at 3° from the normal to the bc plane": 25}, "electron_density_of_states_mass_mₑ": 6.8, "effective_density_of_conduction_states_at_300_K_per_cm3": 4.5e+20, "distance_to_the_next_conduction_band_of_its_spin_eV": 0.0, "hole_mass_mₑ": 4.1, "hole_masses_by_direction_mₑ": {"along b": 1.4, "along c": "over 50", "normal to the bc plane": "over 50"}, "hole_density_of_states_mass_mₑ": 7.6, "effective_density_of_valence_states_at_300_K_per_cm3": 5.2e+20, "distance_to_the_next_valence_band_of_its_spin_eV": 0.25}, "ground_state": {"method": "r²SCAN", "program": "dft", "energy_above_hull_meV_per_atom": 50, "magnetic_order": "antiferromagnetic"}, "notes_on_the_results": {"notes": ["Holes: 1.38 mₑ along b, 370 along c and 22000 normal to the bc plane, with a harmonic mean of 4.12. Their density-of-states mass, with all bands and valleys, is 7.58 mₑ. At the edge's own wavevector, the next band of its spin lies 0.31 eV lower. Among the states within 0.1 eV of the edge, that vertical distance falls to about 0.25 eV.", "HSE06 puts a band edge in another valley, so the masses may differ from these.", "The gap of these bands, 0.36 eV, is well under HSE06's, 2.03, so their edges may be other states than the real ones, or have other shapes.", "The magnetic cell is twice as large as the crystal's primitive cell. That folds the bands, so the next band can be the same one, brought from another wavevector.", "The remaining notes are on the crystal's structure and ground state.", "The crystal's relaxation moved far from the starting structure."], "on_the_method": {"known_error": "We have no test on magnets or on bands as narrow as its electrons' and holes', whose masses depend strongly on the functional, and whose real carriers often hop as small polarons."}}, "run_times": {"this_property": ["r²SCAN single point with band energies, 6 runs (20 atoms, 120 k-points, spin-polarised): from 34 s (bands at 2 k-points) to 3.9 min (bands at 320 k-points) on 16 vCPUs (Intel Xeon), summing to 12 min.", "BoltzTraP2, band interpolation and Boltzmann transport (20 atoms, 14 bands, 388 irreducible k-points): 6 s on 4 vCPUs (AMD EPYC).", "Together these used 3.1 vCPU-hours."]}}